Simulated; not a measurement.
{"formula": "Bi3MoO7", "space_group": "C2", "property": "relaxed structure and formation energy", "method": {"name": "r²SCAN+U (U = 2.7 eV on Mo)", "program": "dft", "known_error": "On oxides and halides with a U in our tests, it missed measured formation enthalpies by 0.03 eV per atom and volumes by 1% on average. Its competing phases and elements may have used any of our builds. Put on one zero, their energies agreed within 0.13 meV per atom in nine of ten, but about one magnetic run in fifty ended in another state."}, "notes": ["DFT took every step of the relaxation. No distortion of lower symmetry was looked for, except any that an order of spins or orbitals brings, so the crystal may be unstable against one.", "The values with spin–orbit coupling rest on a further run, with no atom moved and the spins started along c. All the others leave it out. In our tests on four compounds of Pb, formation energies lay 0.12 eV per atom below measured enthalpies on average without the coupling, and 0.03 below with it.", "The hull is built from a list of measured and predicted phases of these elements, in the same method. Most of those were relaxed by a learned potential and then loosely by DFT, which in a few left the potential's cell as it was.", "The energies of the metals with a U, and of O₂, F₂ and Cl₂, each have a shift that is fitted to measured formation enthalpies.", "A label such as Bi1 counts that element's sites, in the structure's order.", "The formation energy is relative to rhombohedral Bi, Mo's fitted energy and O₂'s fitted energy.", "Our list of phases has no other structure of this formula, so none was compared.", "Its gap is called direct or indirect in the zone of the magnetic cell, which is twice as large as the crystal's primitive cell and folds its bands.", "The gap in r²SCAN+U may be too narrow, but a U on Mo or W can also open a gap in a crystal that is really a metal.", "r²SCAN+U can choose the wrong magnetic order, or give one to a crystal that really has none.", "A U can give moments to a compound with one d electron that really has none, as it does the metal SrVO₃, and VO₂, whose ions really pair.", "With a U, an order of the d orbitals can distort a crystal far more than it really does."], "caution": "Some of these results are doubtful; see the notes after them.", "structure": {"cell": {"a": 7.772, "b": 11.032, "c": 7.622, "beta": 90.99}, "sites": [["Bi", "4c", 0.0493, 0, 0.2486], ["Bi", "4c", 0.2315, 0.2634, 0.0232], ["Bi", "4c", 0.2387, 0.7425, 0.4916], ["Mo", "4c", 0.0058, 0.492, 0.2511], ["O", "2a", 0, 0.1528, 0], ["O", "2a", 0, 0.4195, 0], ["O", "2a", 0, 0.8916, 0], ["O", "2b", 0, 0.1604, 0.5], ["O", "2b", 0, 0.5274, 0.5], ["O", "2b", 0, 0.8765, 0.5], ["O", "4c", 0.1532, 0.6078, 0.1944], ["O", "4c", 0.1654, 0.354, 0.2905], ["O", "4c", 0.2035, 0.6088, 0.7796], ["O", "4c", 0.2082, 0.377, 0.7212]], "relaxed_in": "r²SCAN+U (U = 2.7 eV on Mo)", "before_relaxation": {"source": "a calculated one from the Alexandria database", "space_group": "C222_1", "cell": {"a": 7.927, "b": 10.91, "c": 7.665}, "sites": [["Bi", "4a", 0.0459, 0, 0], ["Bi", "8c", 0.2351, 0.2613, 0.7567], ["Mo", "4a", 0.5043, 0, 0], ["O", "4b", 0, 0.1331, 0.25], ["O", "4b", 0, 0.5625, 0.25], ["O", "4b", 0, 0.8612, 0.25], ["O", "8c", 0.1687, 0.3715, 0.0392], ["O", "8c", 0.201, 0.385, 0.4613]]}}, "values": {"formation_energy_eV_per_atom": -1.585, "energy_above_hull_meV_per_atom": 31, "band_gap_eV": 1.58, "gap_is_direct": false, "least_direct_gap_eV": 1.65, "density_g_per_cm3": 8.49, "volume_Å3_per_atom": 14.85, "magnetic_order": "antiferromagnetic", "kind_of_order_is_decided_in_this_method": true, "net_moment_μB_per_formula_unit": 0.0, "formation_energy_with_spin_orbit_eV_per_atom": -1.454, "band_gap_with_spin_orbit_eV": 1.51, "dimensions_of_bonding": 3, "is_polar": true, "nearest_neighbours_Å": {"Mo–O": 1.77, "Bi–O": 2.18}, "neighbours": {"Bi1": "6 O at 2.27 to 2.64 Å", "Bi2": "7 O at 2.18 to 2.62 Å", "Bi3": "7 O (4 at 2.19 to 2.37 and 3 at 2.66 to 3.01 Å)", "Mo": "6 O at 1.77 to 2.10 Å [MoO₆ octahedron, uneven bonds, angles 77 to 101°]", "O1": "4 Bi (2 at 2.18 and 2 at 2.56 Å, the nearest two 112° apart)", "O2": "2 Mo at 2.07 Å (135° apart) and 2 Bi at 2.49 Å", "O3 and O6": "4 Bi at 2.27 to 2.53 Å", "O4": "4 Bi (2 at 2.22 and 2 at 2.64 Å, the nearest two 132° apart)", "O5": "2 Mo at 1.94 Å (157° apart) and 2 Bi at 3.01 Å", "O7": "1 Mo at 1.77 Å and 2 Bi at 2.56 and 2.78 Å", "O8": "1 Mo at 1.98 Å and 2 Bi at 2.19 and 2.33 Å", "O9 and O10": "1 Mo at 2.09 to 2.10 Å and 3 Bi (2 at 2.24 to 2.33 and 1 at 2.62 to 2.66 Å)"}, "shortest_distances_of_other_pairs_Å": {"Bi–Mo": 3.54, "Bi–Bi": 3.61, "Mo–Mo": 3.8}, "lowest_mixture_of_other_formulas": [{"formula": "Bi10Mo3O24", "space_group": "C2", "share_of_atoms": 0.934, "formation_energy_eV_per_atom": -1.63, "structure_is_from": "the Materials Project"}, {"formula": "MoO2", "space_group": "P4_2/mnm", "share_of_atoms": 0.045, "formation_energy_eV_per_atom": -2.052, "structure_is_from": "the Materials Project"}, {"formula": "Bi", "share_of_atoms": 0.02}], "energy_above_that_mixture_meV_per_atom": 31, "lower_form_from_a_second_start": {"space_group": "P1", "cell": {"a": 6.682, "b": 6.745, "c": 7.636, "alpha": 90.25, "beta": 90.38, "gamma": 108.13}, "sites": [["Bi", "1a", 0, 0, 0], ["Bi", "1a", 0.0161, 0.0636, 0.483], ["Bi", "1a", 0.4452, 0.9828, 0.2572], ["Bi", "1a", 0.4828, 0.5242, 0.5244], ["Bi", "1a", 0.5224, 0.5211, 0.0106], ["Bi", "1a", 0.5653, 0.0652, 0.7576], ["Mo", "1a", 0.0081, 0.509, 0.2497], ["Mo", "1a", 0.0182, 0.5265, 0.7517], ["O", "1a", 0.0732, 0.4365, 0.5023], ["O", "1a", 0.0885, 0.7967, 0.7037], ["O", "1a", 0.1026, 0.8404, 0.2834], ["O", "1a", 0.3055, 0.5039, 0.7943], ["O", "1a", 0.321, 0.5938, 0.2179], ["O", "1a", 0.3495, 0.1652, 0.0476], ["O", "1a", 0.364, 0.1746, 0.4728], ["O", "1a", 0.6255, 0.8744, 0.9767], ["O", "1a", 0.6266, 0.8935, 0.5403], ["O", "1a", 0.7048, 0.4509, 0.7162], ["O", "1a", 0.7496, 0.5114, 0.3092], ["O", "1a", 0.9169, 0.1932, 0.79], ["O", "1a", 0.9569, 0.2033, 0.2145], ["O", "1a", 0.9691, 0.5544, 0.0008]]}}, "notes_on_the_results": {"notes": ["The crystal's relaxation began in space group C222_1 with 22 atoms in the primitive cell, and didn't keep that symmetry.", "Through its 6 O, Bi1 shares edges with 6 Bi and 1 Mo, and corners with 4 Bi (Bi–O–Bi 111 to 123°). Through their 7 O, Bi2 and Bi3 each share edges with 5 Bi and 2 Mo, and corners with 3 Bi and 2 Mo. Through its 6 O, Mo shares edges with 5 Bi, and corners with 4 Bi and 2 Mo (Mo–O–Mo 135 to 157°).", "Started from a learned potential's guess instead, DFT relaxes the crystal into another form, with space group P1 and 14.87 Å³ per atom, which is 3 meV per atom lower. That form is antiferromagnetic, with moments of up to 0.50 μB within atomic spheres.", "Neighbours in that form: Bi1 has 7 O at 2.21 to 2.95 Å. Bi2 and Bi4 have 7 O at 2.21 to 2.68 Å. Bi3 has 6 O at 2.20 to 2.67 Å. Bi5 has 7 O (4 at 2.17 to 2.34 and 3 at 2.67 to 2.92 Å). Bi6 has 6 O at 2.13 to 2.84 Å [1 more O at 3.16 Å]. Mo1 and Mo2 have 6 O at 1.78 to 2.16 Å [MoO₆ octahedron, uneven bonds, angles 77 to 101°]. O1 has 2 Mo at 2.07 Å (136° apart) and 2 Bi at 2.43 and 2.62 Å. O2 and O11 have 1 Mo at 1.78 to 1.79 Å and 2 Bi at 2.45 to 2.80 Å. O3 and O10 have 1 Mo at 2.01 to 2.14 Å and 3 Bi at 2.20 to 2.67 Å. O4 and O13 have 1 Mo at 2.00 Å and 2 Bi at 2.17 to 2.37 Å. O5 has 1 Mo at 2.00 Å and 3 Bi (1 at 2.23, 1 at 2.51 and 1 at 2.68 Å). O6 has 4 Bi (3 at 2.23 to 2.34 and 1 at 2.84 Å). O7 and O8 have 4 Bi (3 at 2.21 to 2.38 and 1 at 2.67 to 2.77 Å). O9 has 4 Bi at 2.13 to 2.63 Å. O12 has 1 Mo at 2.16 Å and 3 Bi (1 at 2.24, 1 at 2.25 and 1 at 2.66 Å). O14 has 2 Mo at 1.95 and 1.96 Å (154° apart) and 2 Bi at 2.92 and 2.95 Å. The shortest Bi–Mo distance is 3.51 Å, Bi–Bi 3.54 Å and Mo–Mo 3.81 Å.", "The other values and the later notes are of the crystal, and not of that form.", "Occupations of the d shells' natural orbitals, out of 1 for each spin, with U = 2.7 eV on Mo: Mo, majority 0.95, 0.41 × 2, 0.36, 0.35 and minority 0.38, 0.35, 0.30, 0.29, 0.19.", "The electrons with a U may settle in several states, and this is the lowest that a search found in this cell. The orbitals with a U have less symmetry than the starting structure, and the atoms were free to follow."]}, "run_times": {"relaxation_and_ground_state": ["The learned potential PET-MAD, first guess at the structure, which DFT may not use (22 atoms): 12 s on 4 vCPUs (Intel Xeon).", "r²SCAN+U single point, 3 runs (22 atoms, 36 k-points, spin-polarised): 43 to 87 s each on 4 vCPUs (AMD EPYC), summing to 2.9 min.", "r²SCAN+U search for the lowest filling of the orbitals, 5 runs (22 atoms, 8 k-points, spin-polarised, light settings): 74 s to 5.7 min each on 4 vCPUs (AMD EPYC), summing to 15 min.", "r²SCAN+U search for the lowest filling of the orbitals, 2 runs (44 atoms, spin-polarised, light settings): 31 s (9 k-points) and 41 s (6 k-points) on 16 vCPUs (AMD EPYC).", "r²SCAN+U single point, 13 runs (22 atoms): from 17 s (36 k-points, light settings) to 47 s (36 k-points, spin-polarised) on 4 vCPUs (AMD EPYC), summing to 6.7 min.", "r²SCAN+U single point, 61 runs (spin-polarised): from 11 s (44 atoms, 8 k-points, light settings) to 2.0 min (44 atoms, 72 k-points) on 16 vCPUs, summing to 32 min.", "r²SCAN+U relaxation, 13 runs (spin-polarised): from 12 s (22 atoms, 3×3×3 k-mesh, 2 steps) to 4.3 min (44 atoms, 30 k-points, 20 steps) on 16 vCPUs (AMD EPYC), summing to 15 min.", "r²SCAN+U single point with band energies, 4 runs (44 atoms, spin-polarised): from 27 s (12 k-points, bands at 8 k-points) to 2.2 min (64 k-points, bands at 40 k-points) on 16 vCPUs (AMD EPYC), summing to 6.0 min.", "r²SCAN+U+SOC single point with band energies (44 atoms, 12 k-points, bands at 8 k-points): 10 min on 16 vCPUs (AMD EPYC).", "Together these used 19 vCPU-hours."]}}